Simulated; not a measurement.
{"formula": "Ag6Au2Se3S", "space_group": "C2", "property": "electric field gradients and quadrupole couplings", "method": {"name": "r²SCAN", "program": "dft", "known_error": "These runs use's own PAW data, which differ from the ground state's."}, "notes": ["The gradients are for atoms at rest. Vzz is the tensor's principal value of largest size. A coupling is the size of eQVzz/h, for the isotope's tabulated quadrupole moment Q (Stone, IAEA, INDC(NDS)-0833, 2021). A site's number counts its element's sites in the structure's order.", "Spin–orbit coupling is left out, which can move the gradients at and beside Au. In our tests it moved some heavy elements' by next to nothing, and Bi's in Bi₂Se₃ by over half.", "The remaining notes are on the crystal's structure and ground state.", "r²SCAN puts Cu's and Ag's filled d levels too high, so such a compound's gap is typically 0.6 to 1.1 eV too narrow, and can close."], "caution": "Some of these results are doubtful; see the notes after them.", "structure": {"cell": {"a": 14.075, "b": 9.965, "c": 9.977, "beta": 134.9}, "sites": [["Ag", "2a", 0, 0.0056, 0], ["Ag", "2a", 0, 0.5, 0], ["Ag", "2b", 0, 0.2479, 0.5], ["Ag", "2b", 0, 0.7417, 0.5], ["Ag", "4c", 0.1289, 0.1195, 0.3822], ["Ag", "4c", 0.1297, 0.6216, 0.8708], ["Ag", "4c", 0.2485, 0.3627, 0.3698], ["Ag", "4c", 0.2478, 0.8713, 0.128], ["Au", "4c", 0.1234, 0.745, 0.2478], ["Au", "4c", 0.1263, 0.4953, 0.4998], ["Se", "4c", 0.0184, 0.3521, 0.7859], ["Se", "4c", 0.0187, 0.888, 0.7496], ["Se", "4c", 0.2339, 0.1004, 0.7538], ["S", "4c", 0.2353, 0.13, 0.2258]], "relaxed_in": "r²SCAN", "starting_structure": "a calculated one from the Materials Project"}, "values": {"sites": {"Ag1": {"Vzz_1e21_V_per_m2": -5.27, "asymmetry": 0.23}, "Ag2": {"Vzz_1e21_V_per_m2": 2.21, "asymmetry": 0.98}, "Ag3": {"Vzz_1e21_V_per_m2": -2.5, "asymmetry": 0.9}, "Ag4": {"Vzz_1e21_V_per_m2": -3.66, "asymmetry": 0.07}, "Ag5": {"Vzz_1e21_V_per_m2": -2.79, "asymmetry": 0.5}, "Ag6": {"Vzz_1e21_V_per_m2": -3.7, "asymmetry": 0.55}, "Ag7": {"Vzz_1e21_V_per_m2": -3.7, "asymmetry": 0.52}, "Ag8": {"Vzz_1e21_V_per_m2": -2.66, "asymmetry": 0.52}, "Au1": {"Vzz_1e21_V_per_m2": -40.5, "asymmetry": 0.03, "Vzz_axis": "towards a neighbouring Se", "isotope": "197Au", "quadrupole_coupling_size_MHz": 536, "highest_NQR_line_MHz": 268}, "Au2": {"Vzz_1e21_V_per_m2": -42.6, "asymmetry": 0.03, "Vzz_axis": "along its bonds to S and Se", "isotope": "197Au", "quadrupole_coupling_size_MHz": 563, "highest_NQR_line_MHz": 281}, "Se1": {"Vzz_1e21_V_per_m2": 6.21, "asymmetry": 0.28}, "Se2": {"Vzz_1e21_V_per_m2": 5.49, "asymmetry": 0.32}, "Se3": {"Vzz_1e21_V_per_m2": 6.86, "asymmetry": 0.03}, "S": {"Vzz_1e21_V_per_m2": 2.64, "asymmetry": 0.07, "isotope": "33S", "quadrupole_coupling_size_MHz": 4.42, "highest_NQR_line_MHz": 2.21}}}, "ground_state": {"method": "r²SCAN", "program": "dft", "energy_above_hull_meV_per_atom": 3, "magnetic_order": "none"}, "notes_on_the_results": {"notes": ["By Löwdin's projections in the DFT code, Au1's d orbitals hold 9.71 electrons, and dxy + dx²−y² − (dxz + dyz)/2 − dz² is +0.19, with z along the axis of Vzz; Au2's d orbitals hold 9.69 electrons, and dxy + dx²−y² − (dxz + dyz)/2 − dz² is +0.21, with z along the axis of Vzz. These counts move charge from anions to cations, so they compare only between sites with like neighbours, and to about 0.03 electron. A positive imbalance makes Vzz more positive, but uneven p orbitals, which aren't counted, often outweigh it.", "The gradient at Au1 and Au2 is less sure than the known error says. Those of linear gold(I) were 11 to 38% too small, and those of square-planar gold(III) up to 1.9 mm/s off, most of all where the measured one is near zero.", "Where the asymmetry is near 1, Vzz's sign and axis say little.", "The remaining notes are on the crystal's structure and ground state.", "The ground state's band edges weren't searched for again with spin–orbit coupling, so its gap with that may be too wide."]}, "run_times": {"this_property": ["r²SCAN single point with electric field gradients (24 atoms, 105 k-points): 2.1 min on 4 vCPUs (Intel Xeon).", "r²SCAN single point (24 atoms, 105 k-points): 69 s on 16 vCPUs (AMD EPYC).", "Together these used 27 vCPU-minutes."]}}